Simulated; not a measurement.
{"formula": "ZrCoNiIn", "space_group": "F-43m", "property": "Bader charges", "method": {"name": "r²SCAN, with Bader's analysis of the density", "program": "our DFT code", "known_error": "In our tests on over 100 crystals, our DFT code's and VASP's mean charges of an element differed by 0.01 e in the median, and by about 0.3 e at most, in perchlorates, where our DFT code's match a calculation with all the electrons."}, "notes": ["A Bader charge is not an oxidation state: in a salt it's usually smaller, and in an alloy it also counts how the atoms share the space.", "Our own script averages the atoms' charges, and gives any maximum of the density on a bond between two like atoms of a non-metal or metalloid to those atoms.", "Electrons between the atoms, as in an electride, count as an atom's unless the density has a maximum there.", "The remaining notes are on the crystal's structure and ground state.", "r²SCAN can give a metal moments that are too large, or that the real one lacks, and can choose the wrong order."], "structure": {"cell": {"a": 6.3}, "sites": [["Zr", "4a", 0, 0, 0], ["Co", "4c", 0.25, 0.25, 0.25], ["Ni", "4d", 0.75, 0.75, 0.75], ["In", "4b", 0.5, 0.5, 0.5]], "relaxed_in": "r²SCAN", "starting_structure": "a calculated one from the Alexandria database"}, "values": {"mean_charges_e": {"Zr": 1.46, "Co": -0.59, "Ni": -0.82, "In": -0.05}, "mean_basin_volumes_Å3": {"Zr": 13.8, "Co": 15.2, "Ni": 15.7, "In": 17.9}}, "ground_state": {"method": "r²SCAN", "program": "our DFT code", "energy_above_hull_meV_per_atom": 0, "magnetic_order": "ferromagnetic"}, "run_times": {"this_property": ["Our DFT code, r²SCAN single point with Bader charges (4 atoms, 3,456 k-points, spin-polarised): 73 s on 4 vCPUs (AMD EPYC)."]}}